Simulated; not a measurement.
{"formula": "Li2MnSnCl6", "space_group": "R3", "property": "effective masses", "method": {"name": "r²SCAN+U without spin–orbit coupling or phonons, as the bare bands' conductivity masses, averaged over each edge's carriers at 300 K", "program": "The DFT code and BoltzTraP2 26.3.1", "known_error": "We have no test on magnets, whose masses depend strongly on the functional and the U."}, "notes": ["A carrier's mass is the harmonic mean over directions.", "The distance to the next band is the least at one k-point, among the states within 0.1 eV of the edge.", "The masses are averaged over magnetic domains.", "Spin–orbit coupling on its heavy atoms can change the masses markedly.", "The moments are held in their order, which a real crystal may have lost at 300 K. Another order, even of nearly the same energy, can halve or double a heavy mass.", "These masses can depend strongly on the U, and with the same U two codes differed by a quarter in one of our tests. Real carriers in such a crystal may hop as small polarons, which are left out.", "The remaining notes are on the crystal's structure and ground state.", "In our tests on five chlorides and bromides, the gap in r²SCAN with a U was up to 1.5 eV too narrow.", "r²SCAN+U can choose the wrong magnetic order, or give one to a crystal that really has none."], "values": {"electron_mass_mₑ": 2.4, "electron_masses_by_direction_mₑ": {"in the ab plane": 1.9, "along c": 5.2}, "electron_density_of_states_mass_mₑ": 2.0, "effective_density_of_conduction_states_at_300_K_per_cm3": 7.1e+19, "distance_to_the_next_conduction_band_of_its_spin_eV": 0.13, "hole_mass_mₑ": 2.1, "hole_masses_by_direction_mₑ": {"in the ab plane": 2.0, "along c": 2.5}, "hole_density_of_states_mass_mₑ": 2.0, "effective_density_of_valence_states_at_300_K_per_cm3": 7.1e+19, "distance_to_the_next_valence_band_of_its_spin_eV": 0.09}, "structure": {"cell": {"a": 6.596, "c": 18.017}, "sites": [["Li", "3a", 0, 0, 0], ["Li", "3a", 0, 0, 0.4956], ["Mn", "3a", 0, 0, 0.6922], ["Sn", "3a", 0, 0, 0.199], ["Cl", "9b", 0.0058, 0.341, 0.7604], ["Cl", "9b", 0.0166, 0.6238, 0.2662]], "relaxed_in": "r²SCAN+U (U = 1.7 eV on Mn)", "starting_structure": "a calculated one from the Alexandria database"}, "ground_state": {"method": "r²SCAN+U", "program": "dft", "energy_above_hull_meV_per_atom": 40, "magnetic_order": "antiferromagnetic"}, "notes_on_the_results": {"notes": ["The magnetic cell is twice as large as the crystal's primitive cell. That folds the bands, so the next band can be the same one, brought from another wavevector."]}, "run_times": {"this_property": ["r²SCAN+U single point with band energies, 5 runs (20 atoms, 100 k-points, spin-polarised): from 32 s (bands at 62 k-points) to 4.1 min (bands at 320 k-points) on 16 vCPUs, summing to 9.2 min.", "BoltzTraP2, band interpolation and Boltzmann transport (20 atoms, 14 bands, 587 irreducible k-points): 8 s on 4 vCPUs (AMD EPYC).", "Together these used 2.5 vCPU-hours."]}}